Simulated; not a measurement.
{"formula": "Mn2AsTe2", "space_group": "R-3m", "property": "electric field gradients and quadrupole couplings", "method": {"name": "r²SCAN+rVV10", "program": "dft", "known_error": "In our tests on 74 crystals, none a known magnet or with a U, 83 quadrupole couplings lay typically 10% from the measured ones, but small ones can be far off, and in four salts with nearly degenerate d orbitals Fe's Mössbauer splittings were mostly 1.6 to 3 times too large."}, "notes": ["The gradients are for atoms at rest. Vzz is the tensor's principal value of largest size. A coupling is the size of eQVzz/h, for the isotope's tabulated quadrupole moment Q (Stone, IAEA, INDC(NDS)-0833, 2021).", "Spin–orbit coupling is left out, which can move the gradients at and beside Te. In our tests it moved some heavy elements' by next to nothing, and Bi's in Bi₂Se₃ by over half.", "The gradients are those of the magnetic state, whose order, uneven filling of the orbitals or slight distortion can give a site a gradient or an asymmetry that the structure's symmetry forbids. Where it makes a site's atoms differ, the largest is given. An NQR line leaves out the hyperfine field of that order, which would split it.", "The remaining notes are on the crystal's structure and ground state.", "r²SCAN+rVV10 can give a metal moments that are too large, or that the real one lacks, and can choose the wrong order.", "r²SCAN's large moments on Mn made several metals' volumes over 5% too large in our tests."], "caution": "Some of these results are doubtful; see the notes after them.", "structure": {"cell": {"a": 3.801, "c": 27.44}, "sites": [["Mn", "6c", 0, 0, 0.3863], ["As", "3a", 0, 0, 0], ["Te", "6c", 0, 0, 0.2228]], "relaxed_in": "r²SCAN+rVV10", "starting_structure": "a calculated one from the Alexandria database"}, "values": {"sites": {"Mn": {"Vzz_1e21_V_per_m2": 0.18, "asymmetry": 0.0, "isotope": "55Mn", "quadrupole_coupling_size_MHz": 1.47, "highest_NQR_line_MHz": 0.441}, "As": {"Vzz_1e21_V_per_m2": 2.73, "asymmetry": 0.0, "Vzz_axis": "along c", "isotope": "75As", "quadrupole_coupling_size_MHz": 20.5, "highest_NQR_line_MHz": 10.3}, "Te": {"Vzz_1e21_V_per_m2": -5.87, "asymmetry": 0.0}}}, "ground_state": {"method": "r²SCAN+rVV10", "program": "dft", "energy_above_hull_meV_per_atom": 68, "magnetic_order": "ferromagnetic"}, "notes_on_the_results": {"notes": ["By Löwdin's projections, As's p orbital along the axis of Vzz holds 1.33 electrons, and the two across it 1.39 each on average. These counts move charge from anions to cations, so they compare only between sites with like neighbours, and to about 0.03 electron. In our tests an imbalance of under 0.2 electron followed the gradient poorly.", "At Mn and Te, a coarser mesh of k-points may change the gradient by up to a quarter, or by 0.04 × 10²¹ V/m² where it is small."]}, "run_times": {"this_property": ["r²SCAN+rVV10 single point with electric field gradients, 2 runs (5 atoms, spin-polarised): 14 s (2,000 k-points) and 32 s (4,624 k-points) on 16 vCPUs (AMD EPYC).", "r²SCAN+rVV10 single point (5 atoms, 784 k-points, spin-polarised): 63 s on 4 vCPUs (Intel Xeon).", "Together these used 16 vCPU-minutes."]}}